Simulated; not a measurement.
{"formula": "TaNbMo2", "space_group": "P4/mmm", "property": "electric field gradients and quadrupole couplings", "method": {"name": "r²SCAN", "program": "dft", "known_error": "In our tests on 74 crystals, 83 quadrupole couplings of various elements lay typically 10% from the measured ones, and within 25% four times in five, though small ones can be far off."}, "notes": ["The gradients are for atoms at rest. Vzz is the tensor's principal value of largest size. A coupling is the size of eQVzz/h, for the isotope's tabulated quadrupole moment Q (Stone, IAEA, INDC(NDS)-0833, 2021).", "Spin–orbit coupling is left out, which can move the gradients at and beside Ta. In our tests it moved some heavy elements' by next to nothing, and Bi's in Bi₂Se₃ by over half."], "caution": "Some of these results are doubtful; see the notes after them.", "structure": {"cell": {"a": 4.551, "c": 3.216}, "sites": [["Ta", "1a", 0, 0, 0], ["Nb", "1c", 0.5, 0.5, 0], ["Mo", "2e", 0, 0.5, 0.5]], "relaxed_in": "r²SCAN", "starting_structure": "a calculated one from the Alexandria database"}, "values": {"sites": {"Ta": {"Vzz_1e21_V_per_m2": -1.45, "asymmetry": 0.0, "isotope": "181Ta", "quadrupole_coupling_size_MHz": 111, "highest_NQR_line_MHz": 23.8}, "Nb": {"Vzz_1e21_V_per_m2": 0.58, "asymmetry": 0.0, "Vzz_axis": "along c", "isotope": "93Nb", "quadrupole_coupling_size_MHz": 4.52, "highest_NQR_line_MHz": 0.753}, "Mo": {"Vzz_1e21_V_per_m2": 1.42, "asymmetry": 0.95, "isotope": "95Mo", "quadrupole_coupling_size_MHz": 0.758, "highest_NQR_line_MHz": 0.202}}}, "ground_state": {"method": "r²SCAN", "program": "dft", "energy_above_hull_meV_per_atom": 2, "magnetic_order": "none"}, "notes_on_the_results": {"notes": ["At Nb, a coarser mesh of k-points changes the gradient by 9%.", "By Löwdin's projections, Nb's d orbitals hold 4.27 electrons, and dxy + dx²−y² − (dxz + dyz)/2 − dz² is −0.01, with z along the axis of Vzz. These counts move charge from anions to cations, so they compare only between sites with like neighbours, and to about 0.03 electron. A positive imbalance makes Vzz more positive, but uneven p orbitals, which aren't counted, often outweigh it.", "At Ta and Mo, a coarser mesh of k-points may change the gradient by up to a quarter, or by 0.04 × 10²¹ V/m² where it is small.", "Where the asymmetry is near 1, Vzz's sign and axis say little."]}, "run_times": {"this_property": ["r²SCAN single point with electric field gradients (4 atoms, 14,904 k-points): 14 s on 16 vCPUs (AMD EPYC).", "r²SCAN single point with electric field gradients (4 atoms, 5,746 k-points): 18 s on 4 vCPUs (AMD EPYC).", "r²SCAN single point (4 atoms, 3,146 k-points): 20 s on 4 vCPUs (AMD EPYC).", "Together these used 6.3 vCPU-minutes."]}}